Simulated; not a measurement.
{"formula": "LaNiZn", "space_group": "P-62m", "property": "surface energy and work function", "of": {"face": "(1 1 -2 1)", "terminations": ["half a plane of Zn, with Ni at 0.14 Å beneath it as cut", "half a plane of Zn, with 2 Ni at 1.18 Å beneath it as cut"]}, "method": {"name": "r²SCAN on a slab", "program": "dft", "known_error": "In our r²SCAN tests, work functions were 0.2 eV too low on average and up to 0.7 (37 faces of 16 crystals), and five elements' mean surface energies within 21% of measurement; compounds' are untested."}, "notes": ["The slab has no spin, so any moment that Ni would take up at the face is left out.", "The surface stress is rough: in our test on one face of a metal, it went from 0.8 to 1.9 N/m with the mesh and the thickness.", "The cut leaves half of one plane on each side, and a face that ends in a whole plane can have very different values.", "The cut breaks 15.0 La–Zn (3.25 to 3.28 Å), 10.5 La–Ni (2.92 to 3.04 Å), 9.0 Ni–Zn (2.53 to 2.90 Å), 6.0 La–La (3.76 Å) and 1.5 Zn–Zn (2.80 Å) bonds per nm², for the two new faces together.", "The slab's two sides differ, so its energy and stress are their means, and any pair of numbers is in the order of the terminations.", "The slab is bare and stoichiometric. A learned potential (PET-OMat) chose its cut and starting positions, from which r²SCAN relaxed it, with its middle held. A reconstruction may have been missed, and no other thickness was tried."], "values": {"mean_surface_energy_J_per_m2": 1.06, "work_function_eV": [3.28, 3.05], "mean_tensile_surface_stress_averaged_over_directions_N_per_m": 0.9, "outer_atoms_move_out_from_slab_middle_A": [{"Zn": -0.32}, {"Zn": -0.4}]}, "structure": {"cell": {"a": 7.245, "c": 3.906}, "sites": [["La", "3f", 0.4189, 0, 0], ["Ni", "1a", 0, 0, 0], ["Ni", "2d", "1/3", "2/3", 0.5], ["Zn", "3g", 0.7771, 0, 0.5]], "relaxed_in": "r²SCAN", "starting_structure": "a calculated one from the Materials Project", "slab": {"atoms": 72, "thickness_A": 10.6, "surface_cell": {"a": 8.23, "b": 16.46, "gamma": 80.7}}}, "ground_state": {"method": "r²SCAN", "program": "dft", "energy_above_hull_meV_per_atom": 7, "magnetic_order": "none"}, "notes_on_the_results": {"notes": ["Another cut of this face gives 1.02 J/m², as the mean of its two sides."]}, "run_times": {"this_property": ["The learned potential PET-OMat, first guess at the structure, which DFT may not use (9 atoms): 6 s on 4 vCPUs (AMD EPYC).", "The learned potential PET-OMat, screening and relaxations of candidate slabs, 3 runs (at most 112 atoms): from 36 s (1 face) to 3.3 min (10 faces) on 16 vCPUs, summing to 4.8 min.", "r²SCAN relaxation in a fixed cell, 4 runs (cell with vacuum): from 46 s (27 atoms, 25 k-points, 5 steps) to 2.3 min (36 atoms, 30 k-points, 6 steps) on 16 vCPUs, summing to 5.2 min.", "r²SCAN relaxation in a fixed cell (72 atoms, 15 k-points, cell with vacuum, 5 steps): 13 s on one H100 GPU.", "r²SCAN relaxation in a fixed cell (18 atoms, 50 k-points, cell with vacuum, 5 steps): 2.9 min on 4 vCPUs (Intel Xeon 6975P-C).", "r²SCAN single point, 5 runs: from 52 s (9 atoms, 1,088 k-points) to 8.3 min (9 atoms, 1,225 k-points) on 4 vCPUs, summing to 19 min.", "r²SCAN single point, 6 runs: from 25 s (27 atoms, 64 k-points, cell with vacuum) to 5.5 min (72 atoms, 28 k-points, cell with vacuum) on 16 vCPUs, summing to 14 min.", "Together these used 7.9 vCPU-hours and 13 s of an H100.", "These runs were for 6 cuts of its faces together."]}}